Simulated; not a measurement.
{"series": "Capture at the levels of B_Si–Cu_i in α-quartz SiO₂", "what_changes": "the charge", "about": "These values are gathered from the members' own records, and the series may have further members that aren't given here. A pair of members is compared in the methods that have both. The methods disagree on it if two put it in opposite orders, each by more than any stated margin, and it's otherwise too close to tell if one is within that margin. Signs are counted likewise. A percentage is null where the mean size is within the margin. Agreement between methods doesn't show that they're right.", "quantities": [{"quantity": "the level above the valence band, in eV", "methods_and_checks": ["DFT, in supercells of 120 to 224 sites, with the screened hybrid HSE06, r²SCAN with 1/ε∞ of exact exchange (DD-r²SCAN), the middle-range hybrid HISS and plain r²SCAN. Each has its own band edges and its own curves, along the line between the two charges' minima. A small v is a vacancy. HSE06's levels passed their lab check, missing 55 measured ones, mostly in Si, Ge and GaN, by 0.13 eV on average (10% of the gap), while HISS's and r²SCAN's failed it. HSE06's differences within a host missed by 0.14 eV, nearly their own mean size, its only three in oxides were about 0.4 eV too shallow, and no gate oxide or silicon nitride was checked."], "members": [{"member": "(+1/0)", "note": "Its own record has further notes.", "HSE06": 2.74, "DD-r²SCAN": 4.81, "HISS": 3.33, "r²SCAN": 1.92}, {"member": "(0/-1)", "note": "-1 is never the stable charge. Its own record has further notes.", "HSE06": 7.15, "HISS": 8.12, "r²SCAN": 6.08}], "agreement": {"margin": 0.03, "all methods": {"on_each_member's_sign": {"agree": 2, "disagree": 0}, "on_each_pair's_order": {"disagree": 0}}, "HISS against HSE06": {"on_each_member's_sign": {"agree": 2, "disagree": 0}, "on_each_pair's_order": {"disagree": 0}, "mean_difference": 0.78, "mean_absolute_difference_as_percent_of_the_mean_size": 15.8, "mean_absolute_difference_in_changes_between_members_as_percent_of_their_mean_size": 8.6}, "r²SCAN against HSE06": {"on_each_member's_sign": {"agree": 2, "disagree": 0}, "on_each_pair's_order": {"disagree": 0}, "mean_difference": -0.945, "mean_absolute_difference_as_percent_of_the_mean_size": 19.1, "mean_absolute_difference_in_changes_between_members_as_percent_of_their_mean_size": 5.7}}}, {"quantity": "the mean of the two charges' relaxation energies, in eV", "methods_and_checks": ["DFT, in supercells of 120 to 224 sites, with the screened hybrid HSE06, r²SCAN with 1/ε∞ of exact exchange (DD-r²SCAN), the middle-range hybrid HISS and plain r²SCAN. Each has its own band edges and its own curves, along the line between the two charges' minima. A small v is a vacancy. These missed their lab check: 20 in HSE06, mostly in GaN, were too large by 0.17 eV on average (53% of their mean), as an offset and not a factor, though changes within a host were good to 28%."], "members": [{"member": "(+1/0)", "note": "Its own record has further notes.", "HSE06": 1.26, "DD-r²SCAN": 1.34, "HISS": 1.33, "r²SCAN": 1.12}, {"member": "(0/-1)", "note": "-1 is never the stable charge. Its own record has further notes. HSE06's, HISS's and r²SCAN's rest on an extended curve."}]}]}